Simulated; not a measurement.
{"formula": "CaO2", "space_group": "C2/c", "property": "orbital make-up of the electronic states", "method": {"name": "r²SCAN, with Löwdin's projections of the states", "program": "our DFT code", "known_error": "In our tests on 61 crystals, our DFT code and VASP agreed within 0.05 eV on a centre and 1 point on a share nine times in ten, but another choice of orbitals often changes a share by 10 to 60% of itself, and typically moves a centre by 0.1 eV, or by 0.3 for an early metal's d and 0.7 for a metal's p."}, "notes": ["Our DFT code projects the states on free atoms' orbitals, made orthogonal by Löwdin's method, and our own script averages over energy, so counts and shares are approximate.", "A shell's centre is the mean energy of the middle 80% of its filled states, over all its element's atoms, and its marks are the means around their 10% and 90% points. Its count includes its share of the bonds, so a formally empty shell has one too.", "What a shell has below the lowest energy that is counted, as in the 2s bands of N, O and F, is left out, so its count can be short.", "Energies are from the valence-band top, and states are counted down to −12 eV. A shell may have gaps between its marks, so its centre is a mean and needn't be a level. Weight in a distant band can pull a mark far out, and the centre too.", "The shares of the highest filled and the lowest empty state are means over any states that are degenerate with them. Those within 0.3 eV can differ, since a flatter band nearby can outweigh that state.", "The rest of the states lies in shells that aren't named, such as most elements' outer s, or in no orbital, as between the atoms. Most metals' empty p shells aren't projected on, so their neighbours' counts and shares take in part of that weight.", "The empty d shell of Ca is projected on for the shares, and not for the counts.", "The d shell of Ca is wide enough to take in part of the neighbours' states, so its weight in the filled states can be too high.", "The remaining notes are on the crystal's structure and ground state.", "The gap in r²SCAN is typically 20 to 30% too narrow, by our tests."], "structure": {"cell": {"a": 7.085, "b": 3.557, "c": 6.691, "beta": 118.87}, "sites": [["Ca", "4e", 0, 0.1578, 0.25], ["O", "8f", 0.1662, 0.3433, 0.0197]], "relaxed_in": "r²SCAN", "starting_structure": "a calculated one from the Open Quantum Materials Database"}, "values": {"filled_shells": {"O 2p": {"electrons_per_atom": 4.7, "centre_eV": -2.95, "lower_mark_eV": -5.4, "upper_mark_eV": -0.3}}, "shares_within_0.3_eV_of_the_valence_band_top_percent": {"O 2p": 94, "Ca 3d": 5, "the rest": 2}, "shares_within_0.3_eV_of_the_conduction_band_bottom_percent": {"O 2p": 66, "Ca 3d": 16, "the rest": 18}, "shares_of_the_highest_filled_state_percent": {"O 2p": 95, "Ca 3d": 5, "the rest": 1}, "shares_of_the_lowest_empty_state_percent": {"O 2p": 64, "Ca 3d": 17, "the rest": 18}}, "ground_state": {"method": "r²SCAN", "program": "our DFT code", "energy_above_hull_meV_per_atom": 0, "magnetic_order": "none"}, "run_times": {"this_property": ["Our DFT code, r²SCAN single point with density of states, 2 runs (6 atoms, 8×8×8 k-mesh, 18×18×18 k-mesh for the density of states): 13 to 17 s each on 16 vCPUs (AMD EPYC).", "Of these, the runs added for the analysis of the shells (methods run: r²SCAN) used 4.5 vCPU-minutes.", "Of these, the runs added for the analysis of the band edges (methods run: r²SCAN) used 3.5 vCPU-minutes.", "A calculation may also rest on runs that weren't added for it."]}}